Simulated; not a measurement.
{"formula": "CuNiP2O7", "space_group": "P-1", "property": "refractive index and optical absorption", "method": {"name": "r²SCAN+U by independent particles, moved to HSE06's gap, without excitons, local fields, phonons or spin–orbit coupling", "program": "dft", "known_error": "We have no test on magnets, and in our tests on 54 other crystals with direct gaps over 1.2 eV, it missed the refractive index measured below the gap by 3% on average."}, "notes": ["The onsets share the error of HSE06's gap. In our tests on 44 magnetic insulators of 3d metals, HSE06 missed the measured gap, mostly an edge of absorption, by 0.7 eV on average, and was usually too wide.", "The remaining notes are on the crystal's structure and ground state.", "r²SCAN+U can choose the wrong magnetic order, or give one to a crystal that really has none."], "caution": "Some of these results are doubtful; see the notes after them.", "structure": {"cell": {"a": 5.338, "b": 6.327, "c": 7.381, "alpha": 81.28, "beta": 87.99, "gamma": 71.84}, "sites": [["Cu", "2i", 0.2302, 0.3418, 0.3165], ["Ni", "2i", 0.1619, 0.8413, 0.8543], ["P", "2i", 0.2731, 0.3019, 0.8772], ["P", "2i", 0.3204, 0.8108, 0.4121], ["O", "2i", 0.1006, 0.5473, 0.8213], ["O", "2i", 0.1025, 0.1494, 0.9272], ["O", "2i", 0.15, 0.0483, 0.3311], ["O", "2i", 0.1997, 0.6312, 0.3909], ["O", "2i", 0.4046, 0.8057, 0.6105], ["O", "2i", 0.4055, 0.2294, 0.6906], ["O", "2i", 0.4751, 0.2821, 0.02]], "relaxed_in": "r²SCAN+U (U = 2.4 eV on Ni)", "starting_structure": "a guess, made by putting other elements into another crystal's structure, and relaxing or resizing it with learned potentials"}, "values": {"refractive_index_at_long_wavelengths": 1.75, "electronic_permittivity": 3.05, "refractive_index_at_589_nm": 1.77, "refractive_index_at_589_nm_by_polarisation": {"at 32° from c": 1.68, "nearly perpendicular to the ac plane": 1.81, "at 31° from a": 1.83}, "birefringence_at_long_wavelengths": 0.123, "birefringence_at_589_nm": 0.143, "abbe_number": 34, "onset_of_direct_absorption_at_1_per_μm_eV": 3.97, "onset_above_band_gap_eV": 0.04, "onset_of_direct_absorption_at_10_per_μm_eV": 4.22, "direct_absorption_at_589_nm_per_μm": 0, "efficiency_of_an_ideal_solar_cell_0.5_μm_thick_by_direct_absorption_percent": 0.0}, "ground_state": {"method": "r²SCAN+U", "program": "dft", "energy_above_hull_meV_per_atom": 0, "magnetic_order": "antiferromagnetic"}, "notes_on_the_results": {"notes": ["Every transition is moved up by 2.21 eV, which makes the least direct gap 3.96 eV, as in HSE06. The band gap in HSE06 is 3.93 eV, and without phonons nothing is absorbed between the two.", "The transition across r²SCAN+U's least direct gap is forbidden or nearly so: its Kane energy 2|p|²/m is under 0.01 eV. No transition at that point up to 3.0 eV higher has a mean Kane energy of 1 eV.", "Some polarisation reaches 1 per μm at 3.96 eV, and at 4.08 eV all of them do, a spread of 0.12 eV. The first polarisation lies at 49° from a and the last at 51° from b, 83° apart.", "Up to 11 eV, the mean ε₂, smoothed by 0.1 eV, has peaks of 1.2 at 4.3 eV, 1.3 at 4.9 eV and 0.62 at 7.3 eV.", "The shift exceeds the gap that it corrects, so the strength of the absorption near the edge is uncertain. Where that absorption is strong, the index is uncertain too, even at long wavelengths. In a magnet one shift for all transitions is crude, and those within an ion's own shell, which colour many such crystals, are missing.", "The remaining notes are on the crystal's structure and ground state.", "The crystal has moments on Cu, which has no U, and in our tests on such compounds the gap in r²SCAN+U was typically a third of HSE06's."]}, "run_times": {"this_property": ["HSE06 single point with band energies (44 atoms, 16 k-points, bands at 6 k-points, spin-polarised): 76 s on 32 vCPUs (AMD EPYC).", "r²SCAN+U single point with independent-particle optics (44 atoms, 96 k-points, 309 bands, k·p interpolation between the k-points, spin-polarised): 3.4 min on 16 vCPUs (AMD EPYC).", "r²SCAN+U single point with independent-particle optics (44 atoms, 96 k-points, 1 k-point for the optics, 78 empty bands, spin-polarised): 2.7 min on 16 vCPUs (Intel Xeon).", "Together these used 2.3 vCPU-hours."]}}